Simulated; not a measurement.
{"formula": "RbAm2Cl6", "space_group": "P-31m", "property": "relaxed structure and formation energy", "method": {"name": "r²SCAN+rVV10", "program": "dft", "known_error": "On compounds of Pa to Cm in our tests, with or without rVV10, it missed over 50 measured formation enthalpies by 0.07 to 0.08 eV per atom and 147 volumes by 2.2% on average."}, "notes": ["DFT took every step of the relaxation. No distortion of lower symmetry was looked for, except any that an order of spins or orbitals brings, so the crystal may be unstable against one.", "The values with spin–orbit coupling rest on a further run, with no atom moved and the spins started along c. All the others leave it out. With Pa to Cm we haven't tested the coupling's effect on the formation energy against measurement, and it can differ much between functionals and between programs.", "The hull is built from a list of measured and predicted phases of these elements, in the same method. Most of those were relaxed by a learned potential and then loosely by DFT, which in a few left the potential's cell as it was.", "In our tests the cohesive energies of Th to Cm missed by up to 1 eV per atom.", "The density takes Am's mass number as 243.", "The formation energy is relative to bcc Rb, double hcp Am (antiferromagnetic in r²SCAN+rVV10, unlike the real metal) and Cl₂ molecules.", "Our list of phases has no other structure of this formula, so none was compared.", "Nearly all the compounds of Am from which the hull is built are copies of like elements' compounds, so a missing competing phase is likelier than usual.", "A partly filled 5f shell has several states in r²SCAN, and a calculation can end in one that is up to 0.1 eV per atom above the lowest, with another gap and another ranking of the magnetic orders. In our tests, r²SCAN's volumes for metals with moments on americium ran from 4 to 15% too large. In our tests against measurement, r²SCAN bound trivalent americium too weakly, by about 0.8 eV for each Am atom, and tetravalent by 0.4. So it can make americium divalent where it really isn't.", "The moments on americium are the spins alone, without the orbital moment. In trivalent americium, the usual kind, the orbital moment cancels the spin, so americium may really have no moment.", "Americium has no stable isotope, so this crystal is radioactive.", "Without a U, r²SCAN+rVV10 can turn an insulating oxide or halide with moments into a metal.", "r²SCAN+rVV10 can give a metal moments that are too large, or that the real one lacks, and can choose the wrong order."], "caution": "Some of these results are doubtful; see the notes after them.", "structure": {"cell": {"a": 7.315, "c": 6.62}, "sites": [["Rb", "1a", 0, 0, 0], ["Am", "2d", "1/3", "2/3", 0.5], ["Cl", "6k", 0.3762, 0, 0.2622]], "relaxed_in": "r²SCAN+rVV10", "before_relaxation": {"source": "a guess, made by putting other elements into another crystal's structure, with its cell estimated from like compounds, by learned potentials and a fit to DFT's volumes", "space_group": "P-31m", "cell": {"a": 7.201, "c": 7.025}, "sites": [["Rb", "1a", 0, 0, 0], ["Am", "2d", "1/3", "2/3", 0.5], ["Cl", "6k", 0.3637, 0, 0.2823]]}}, "values": {"formation_energy_eV_per_atom": -2.451, "energy_above_hull_meV_per_atom": 57, "cohesive_energy_eV_per_atom": 4.0, "band_gap_eV": 0.0, "states_at_fermi_level_per_eV_per_atom": 0.53, "unenhanced_sommerfeld_coefficient_mJ_per_K2_per_mol_of_atoms": 1.26, "density_g_per_cm3": 4.24, "volume_Å3_per_atom": 34.09, "magnetic_order": "ferromagnetic", "kind_of_order_is_decided_in_this_method": false, "net_moment_μB_per_formula_unit": 13.0, "formation_energy_with_spin_orbit_eV_per_atom": -2.444, "band_gap_with_spin_orbit_eV": 0.0, "states_at_fermi_level_with_spin_orbit_per_eV_per_atom": 1.54, "dimensions_of_bonding": 3, "is_polar": false, "nearest_neighbours_Å": {"Am–Cl": 2.79, "Rb–Cl": 3.25}, "neighbours": {"Rb": "6 Cl at 3.25 Å [RbCl₆ octahedron, angles 86 to 94°]", "Am": "6 Cl at 2.79 Å [AmCl₆ octahedron, angles 81 to 97°]", "Cl": "2 Am at 2.79 Å (99° apart) and 1 Rb at 3.25 Å"}, "lowest_mixture_of_other_formulas": [{"formula": "Rb2AmCl5", "space_group": "Pnma", "share_of_atoms": 0.444, "formation_energy_eV_per_atom": -2.418, "structure_is_by_analogy": true}, {"formula": "Am2Cl5", "space_group": "C2/c", "share_of_atoms": 0.292, "formation_energy_eV_per_atom": -2.565, "structure_is_by_analogy": true}, {"formula": "Am6Cl13", "space_group": "C2/c", "share_of_atoms": 0.264, "formation_energy_eV_per_atom": -2.594, "structure_is_by_analogy": true}], "energy_above_that_mixture_meV_per_atom": 57}, "notes_on_the_results": {"notes": ["The states at the Fermi level are averaged over about 0.1 eV. Its bands overlap so little that this average may be what gives it most of them, so they and the Sommerfeld coefficient are only rough.", "Through its 6 Cl, Am shares edges with 3 Am. That count leaves out Rb.", "The relaxed crystal is itself among the listed phases, one built by analogy with a form of RbPu₂Cl₆.", "The magnetic order is undecided, since the lowest states are too close to rank with confidence.", "A distortion to a lower symmetry strains the crystal by up to 1.1% and shifts atoms by up to 0.06 Å, which is averaged out in the structure that is given.", "Any gap is under 0.05 eV, as the valence and conduction bands touch or nearly do. They are at most 0.02 eV apart. DFT can miss strong correlation in the 5f bands of americium, so the real states at the Fermi level may be quite different.", "Spin–orbit coupling's change in the states at the Fermi level is so large that it may come from a sharp peak in the density of states, and is then unreliable."]}, "run_times": {"relaxation_and_ground_state": ["r²SCAN+rVV10 single point, 5 runs (9 atoms, spin-polarised): from 25 s (80 k-points, light settings) to 39 s (4×4×4 k-mesh) on 4 vCPUs (AMD EPYC), summing to 2.6 min.", "r²SCAN+rVV10 single point, 21 runs (spin-polarised): from 9 s (9 atoms, 80 k-points, light settings) to 2.7 min (18 atoms, 162 k-points) on 16 vCPUs, summing to 12 min.", "r²SCAN+rVV10 relaxation, 4 runs (spin-polarised): from 51 s (9 atoms, 300 k-points, 2 steps) to 3.5 min (9 atoms, 120 k-points, 11 steps) on 16 vCPUs, summing to 8.0 min.", "r²SCAN+rVV10 single point with band energies, 2 runs (9 atoms, 300 k-points, spin-polarised): 36 s (bands at 32 k-points) and 55 s (bands at 217 k-points) on 16 vCPUs (AMD EPYC).", "r²SCAN+rVV10 single point with density of states (9 atoms, 64 k-points, 512-point k-mesh for the density of states, spin-polarised): 22 s on 16 vCPUs (AMD EPYC).", "r²SCAN+rVV10+SOC single point with density of states (9 atoms, 64 k-points, 512-point k-mesh for the density of states): 2.1 min on 16 vCPUs (AMD EPYC).", "Together these used 6.5 vCPU-hours."]}}